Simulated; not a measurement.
{"formula": "NaCu3F6", "space_group": "Cmmm", "property": "orbital make-up of the electronic states", "method": {"name": "r²SCAN+U (U = 3 eV on Cu), with Löwdin's projections of the states", "program": "our DFT code", "known_error": "In our tests on eleven compounds of Cr to Ni, VASP's U, which acts on other orbitals than our DFT code's, gave the d states 1 to 9 points more of the valence edge, in one made the lowest empty state another band's, and moved the d states' centre up by up to 0.4 eV and the anion's p down by up to 0.6 in the five where those were compared, while another choice of orbitals often changes a share by 10 to 60% of itself."}, "notes": ["Our DFT code projects the states on free atoms' orbitals, made orthogonal by Löwdin's method, and our own script averages over energy, so counts and shares are approximate.", "A shell's centre is the mean energy of the middle 80% of its filled states, over all its element's atoms, and its marks are the means around their 10% and 90% points. Its count includes its share of the bonds, so a formally empty shell has one too.", "What a shell has below the lowest energy that is counted, as in the 2s bands of N, O and F, is left out, so its count can be short.", "Energies are from the Fermi level, and states are counted down to −12 eV. A shell may have gaps between its marks, so its centre is a mean and needn't be a level. Weight in a distant band can pull a mark far out, and the centre too.", "The U lowers the filled states of the shell that it acts on and raises the empty ones, so these figures depend on its size.", "Densities of states are of both spins, and are converged to about 5%, except beside narrow peaks and in dips. Those at the Fermi level are averaged over about 0.1 eV, so beside a steep edge they take in its tail.", "The rest of the states lies in shells that aren't named, such as most elements' outer s, or in no orbital, as between the atoms. Most metals' empty p shells aren't projected on, so their neighbours' counts and shares take in part of that weight.", "The remaining notes are on the crystal's structure and ground state.", "r²SCAN+U can choose the wrong magnetic order, or give one to a crystal that really has none."], "caution": "The crystal's structure or ground state is in some doubt; see the notes after the results.", "structure": {"cell": {"a": 7.068, "b": 10.448, "c": 3.335}, "sites": [["Na", "2a", 0, 0, 0], ["Cu", "2b", 0.5, 0, 0], ["Cu", "4f", 0.25, 0.25, 0.5], ["F", "4j", 0, 0.1674, 0.5], ["F", "8p", 0.1939, 0.3741, 0]], "relaxed_in": "r²SCAN+U (U = 3 eV on Cu)", "starting_structure": "a calculated one from the Alexandria database"}, "values": {"filled_shells": {"Cu 3d": {"electrons_per_atom": 9.4, "centre_eV": -3.89, "lower_mark_eV": -6.7, "upper_mark_eV": -2.3}, "F 2p": {"electrons_per_atom": 5.7, "centre_eV": -5.85, "lower_mark_eV": -7.5, "upper_mark_eV": -3.5}}, "states_at_the_fermi_level_per_eV_per_atom": 0.44, "mean_states_per_eV_per_atom_in_ranges_from_the_fermi_level": {"−1.5 to 0 eV": 0.066, "−0.3 to 0 eV": 0.32, "0 to 0.3 eV": 0.31, "0 to 1.5 eV": 0.13}, "shares_at_the_fermi_level_percent": {"Cu 3d": 83, "F 2p": 13, "the rest": 4}, "states_at_the_fermi_level_per_eV_per_atom_of_its_element": {"Cu 3d": 1.23, "F 2p": 0.095}}, "ground_state": {"method": "r²SCAN+U", "program": "our DFT code", "energy_above_hull_meV_per_atom": 76, "magnetic_order": "ferromagnetic"}, "notes_on_the_results": {"notes": ["Within 1.5 eV of the Fermi level the density of states, per eV and atom and averaged over about 0.1 eV, is highest (0.45) at −0.05 eV. It stays above half of that from −0.18 to +0.58 eV. Unaveraged, it is under 0.002, as in a gap or a very light band, from about −1.62 to −0.32 eV.", "The remaining notes are on the crystal's structure and ground state.", "The lowest calculated mixture of competing phases rests on the fitted energy of Cu, with which that metal's compounds are usually off by 0.1 eV for each of its atoms, and seldom by over 0.3. Alloys and other metal-rich compounds of Cu are left out in r²SCAN+U, and one of them might lower the mixture.", "The electrons with a U may settle in several states, and this is the lowest that a search found in this cell.", "The crystal comes out as a metal with its U, which suits insulators: a U favours moments, and an order of charges or orbitals that would open a gap can be missed."]}, "run_times": {"this_property": ["Our DFT code, r²SCAN+U single point with density of states (10 atoms, 396 k-points, 2,420-point k-mesh for the density of states, spin-polarised): 31 s on 16 vCPUs (AMD EPYC)."]}}